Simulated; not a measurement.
{"material": "amorphous Al₀.₆Mg₀.₄O₁.₃ on 4H-SiC", "family": "amorphous insulators on GaN and silicon carbide", "design": {"channel": "4H-SiC", "host": "Al", "guest": "Mg", "share": 0.4, "nitrogen": 0}, "what": "one cell of amorphous Al₀.₆Mg₀.₄O₁.₃", "formula": "Al34Mg23O74", "method": "Quenched from the melt with the learned potential PET-MAD, which also gave the vibrations, and relaxed with its cell in r²SCAN (our DFT code). The gap with vibrations is from one snapshot, so its difference from the gap at rest is noisy. A gap is at Γ. It passes over one filled level for every 20 anions, and up to as many empty ones that are spread over fewer than ten atoms. The optical permittivity is from r²SCAN in VASP.", "check_against_measurements": {"summary": "Barriers for holes were compared with 18 photoemission values from three groups, mostly of simple oxides on GaN. A change of insulator within one group's values was 0.63 eV off, against 1.03 eV for predicting no change, but among the metal oxides alone it was hardly better than predicting no change. Barriers for electrons failed the same check (1.6 eV off, no better than no change), and oxynitrides, the interface's own dipole and the other properties are unchecked.", "properties": {"barrier for holes": {"bar": "missed, with an error in a change of 0.63 eV, where 0.5 was allowed and predicting no change gives 1.03", "least_change_taken_as_resolved": "0.65 eV"}}, "failed": {"barrier for electrons": "an error in a change of 1.63 eV, against a bar of 0.50 and 1.60 for predicting no change"}}, "known_limit": "Against 12 measured cases on GaN and SiC, ten of this method's conduction edges were within about 0.8 eV, as often high as low. MgO's was about 3 eV too low, and that of an oxide of Al and Ti 1.5 eV too high. So a change in the barrier for electrons between insulators was no better than predicting none.", "caveats": ["By our own rule, a cell is partly crystallised if its cations' strongest Bragg peak is over half a perfect crystal's. Glassy ones have 0.15 to 0.4 of it, and some lie between.", "The hybrid's gaps of these glasses can miss those of real films by about 2 eV either way. Silica's is 9.9 eV against a measured 8.9 (Afanas'ev and Stesmans, 2000), and MgO's barriers on GaN are 2.3 eV for holes and 0.1 for electrons, against a measured 1.2 and 2.8 (Supardan and colleagues, 2019)."], "quench_ps": 14.7, "partly_crystallised": false, "density_g_cm3": 2.907, "optical_permittivity_zz": 2.689, "gap_ev": {"r2scan": 4.156, "hse06": 5.212, "dielectric_dependent_pbe0": 7.155, "dielectric_dependent_pbe0_with_vibrations": 6.918}, "cations": {"Al": {"anions_around": 4.235, "median_bond_angstrom": 1.786}, "Mg": {"anions_around": 4.783, "median_bond_angstrom": 2.053}}, "largest_force_left_ev_angstrom": 0.015, "structure_from_learned_potential": {"lattice_angstrom": [[11.509, 0.0, 0.0], [0.0, 11.509, 0.0], [0.0, 0.0, 11.509]], "sites_fractional": [["O", 0.2744, 0.7804, 0.1319], ["O", 0.6089, 0.4184, 0.2018], ["Al", 0.0289, 0.6749, 0.7301], ["O", 0.7769, 0.5373, 0.968], ["O", 0.0125, 0.303, 0.7625], ["Al", 0.0994, 0.9431, 0.5905], ["O", 0.398, 0.3493, 0.5375], ["Mg", 0.7127, 0.6296, 0.5008], ["O", 0.4962, 0.1879, 0.3865], ["Al", 0.0427, 0.3322, 0.5155], ["O", 0.2399, 0.6092, 0.5388], ["Al", 0.0189, 0.2509, 0.913], ["O", 0.4331, 0.9423, 0.5212], ["Al", 0.1692, 0.9032, 0.8345], ["O", 0.4383, 0.9745, 0.9654], ["Al", 0.9183, 0.0407, 0.7589], ["O", 0.0598, 0.4413, 0.4099], ["Mg", 0.2619, 0.2199, 0.5616], ["Al", 0.7788, 0.8836, 0.063], ["O", 0.2918, 0.962, 0.7669], ["Al", 0.3819, 0.2137, 0.055], ["Al", 0.2027, 0.4161, 0.031], ["Al", 0.8792, 0.6539, 0.9499], ["Al", 0.7818, 0.1328, 0.2777], ["O", 0.7374, 0.6329, 0.2079], ["O", 0.8185, 0.7678, 0.4082], ["Al", 0.4905, 0.7126, 0.7671], ["O", 0.1437, 0.7505, 0.8129], ["O", 0.8994, 0.3697, 0.561], ["Mg", 0.1019, 0.7953, 0.0808], ["Al", 0.3069, 0.6901, 0.256], ["O", 0.3857, 0.4155, 0.2882], ["O", 0.344, 0.3634, 0.0678], ["O", 0.7691, 0.4963, 0.3976], ["O", 0.5762, 0.8133, 0.3807], ["O", 0.5758, 0.8384, 0.8024], ["O", 0.9885, 0.8119, 0.2206], ["O", 0.4406, 0.6288, 0.2072], ["Al", 0.8592, 0.7276, 0.2631], ["Al", 0.8807, 0.7998, 0.5437], ["Mg", 0.4124, 0.0687, 0.8257], ["Mg", 0.1001, 0.6205, 0.4378], ["O", 0.5045, 0.1891, 0.1433], ["Mg", 0.4917, 0.2595, 0.645], ["Mg", 0.6465, 0.2769, 0.1221], ["Mg", 0.4146, 0.4274, 0.8961], ["Al", 0.3974, 0.3074, 0.3909], ["O", 0.7883, 0.965, 0.7479], ["O", 0.7737, 0.389, 0.7705], ["O", 0.8978, 0.691, 0.8017], ["O", 0.0256, 0.1975, 0.4512], ["O", 0.7406, 0.766, 0.6102], ["O", 0.5459, 0.7686, 0.0417], ["Mg", 0.6319, 0.6273, 0.9752], ["Al", 0.963, 0.9595, 0.2204], ["Mg", 0.344, 0.9398, 0.0986], ["O", 0.1471, 0.9398, 0.9868], ["O", 0.4361, 0.2233, 0.9123], ["O", 0.9199, 0.1325, 0.8767], ["O", 0.6872, 0.2849, 0.9603], ["Mg", 0.7204, 0.9071, 0.3603], ["O", 0.7639, 0.2165, 0.4029], ["Mg", 0.3034, 0.4716, 0.6029], ["O", 0.7503, 0.842, 0.2052], ["Mg", 0.7521, 0.7973, 0.7829], ["Al", 0.3166, 0.7383, 0.5419], ["Mg", 0.8964, 0.0986, 0.4869], ["O", 0.2343, 0.5606, 0.99], ["Mg", 0.2073, 0.4169, 0.2982], ["Mg", 0.8115, 0.1056, 0.0032], ["O", 0.165, 0.3529, 0.6119], ["O", 0.8995, 0.9771, 0.0817], ["Al", 0.5634, 0.895, 0.9498], ["O", 0.8535, 0.1507, 0.6557], ["O", 0.1921, 0.5965, 0.2831], ["O", 0.2531, 0.253, 0.3829], ["O", 0.0952, 0.5442, 0.771], ["O", 0.9602, 0.6147, 0.3137], ["O", 0.9986, 0.6614, 0.0414], ["O", 0.8721, 0.0217, 0.3279], ["O", 0.3691, 0.6862, 0.8539], ["Mg", 0.15, 0.1187, 0.3682], ["O", 0.1926, 0.0574, 0.5353], ["Al", 0.9185, 0.4763, 0.3584], ["Al", 0.504, 0.096, 0.26], ["Al", 0.7928, 0.3953, 0.9248], ["Al", 0.7352, 0.4882, 0.2436], ["O", 0.3349, 0.7697, 0.3862], ["O", 0.7735, 0.7663, 0.9662], ["O", 0.6006, 0.6061, 0.8005], ["O", 0.9235, 0.3527, 0.976], ["O", 0.4528, 0.7285, 0.6186], ["Al", 0.1369, 0.0691, 0.0807], ["Al", 0.2315, 0.6108, 0.8414], ["O", 0.1108, 0.409, 0.1531], ["Al", 0.6424, 0.4768, 0.7303], ["O", 0.6519, 0.4954, 0.5846], ["O", 0.798, 0.2001, 0.1479], ["Al", 0.7044, 0.0816, 0.6729], ["O", 0.2206, 0.8503, 0.5855], ["O", 0.8706, 0.4141, 0.2268], ["O", 0.0516, 0.1861, 0.0508], ["Al", 0.8786, 0.303, 0.6954], ["Mg", 0.5967, 0.7381, 0.2104], ["O", 0.6761, 0.0099, 0.5326], ["O", 0.4968, 0.5215, 0.0167], ["Al", 0.1421, 0.3975, 0.7652], ["O", 0.1594, 0.3333, 0.9087], ["O", 0.4199, 0.9708, 0.259], ["Mg", 0.3906, 0.6723, 0.0283], ["O", 0.6827, 0.9827, 0.9986], ["O", 0.5401, 0.3681, 0.7773], ["O", 0.3765, 0.1353, 0.6578], ["Mg", 0.9614, 0.3091, 0.1337], ["O", 0.2829, 0.1073, 0.0926], ["Al", 0.633, 0.1416, 0.454], ["Mg", 0.0565, 0.5725, 0.1728], ["O", 0.099, 0.0304, 0.2272], ["Mg", 0.5821, 0.853, 0.5737], ["O", 0.5969, 0.121, 0.7775], ["Al", 0.4633, 0.4752, 0.1659], ["O", 0.2952, 0.4698, 0.7744], ["O", 0.6427, 0.2263, 0.5828], ["Al", 0.4391, 0.8811, 0.3815], ["Al", 0.3193, 0.9922, 0.6144], ["O", 0.9558, 0.9376, 0.5378], ["O", 0.0555, 0.9684, 0.7412], ["O", 0.6468, 0.0584, 0.3028], ["Mg", 0.7311, 0.3644, 0.5049], ["O", 0.9982, 0.7043, 0.5802], ["Al", 0.5795, 0.2438, 0.8628]]}, "structure_after_r2scan": {"lattice_angstrom": [[11.384, -0.079, -0.116], [-0.079, 11.474, -0.113], [-0.116, -0.113, 11.636]], "sites_fractional": [["O", 0.2731, 0.7805, 0.1327], ["O", 0.6058, 0.4147, 0.1982], ["Al", 0.0267, 0.673, 0.7307], ["O", 0.7774, 0.538, 0.9662], ["O", 0.0139, 0.3008, 0.7652], ["Al", 0.0983, 0.9411, 0.5915], ["O", 0.3985, 0.3503, 0.5385], ["Mg", 0.7112, 0.6254, 0.5014], ["O", 0.4965, 0.1903, 0.385], ["Al", 0.0407, 0.3332, 0.5146], ["O", 0.24, 0.6071, 0.5357], ["Al", 0.0215, 0.2508, 0.9138], ["O", 0.4332, 0.9447, 0.5209], ["Al", 0.1711, 0.9034, 0.8347], ["O", 0.4366, 0.9771, 0.9656], ["Al", 0.9188, 0.0396, 0.7578], ["O", 0.0572, 0.44, 0.4094], ["Mg", 0.2609, 0.2204, 0.5617], ["Al", 0.7783, 0.8812, 0.0659], ["O", 0.2922, 0.9623, 0.7644], ["Al", 0.3844, 0.2143, 0.0542], ["Al", 0.2051, 0.4176, 0.0326], ["Al", 0.8795, 0.655, 0.9479], ["Al", 0.7832, 0.1327, 0.2791], ["O", 0.7337, 0.6325, 0.2095], ["O", 0.8151, 0.7665, 0.4097], ["Al", 0.4899, 0.7138, 0.7663], ["O", 0.1444, 0.7502, 0.8129], ["O", 0.8996, 0.3704, 0.5651], ["Mg", 0.1005, 0.7978, 0.082], ["Al", 0.3054, 0.6907, 0.2544], ["O", 0.3867, 0.4166, 0.2909], ["O", 0.3478, 0.3651, 0.0728], ["O", 0.7675, 0.4936, 0.3962], ["O", 0.5733, 0.816, 0.3788], ["O", 0.5747, 0.8395, 0.8079], ["O", 0.9897, 0.8099, 0.2254], ["O", 0.4373, 0.6271, 0.205], ["Al", 0.8574, 0.7278, 0.2666], ["Al", 0.8773, 0.7989, 0.5457], ["Mg", 0.4156, 0.0685, 0.825], ["Mg", 0.0992, 0.6225, 0.4363], ["O", 0.508, 0.1865, 0.1416], ["Mg", 0.4936, 0.2603, 0.6436], ["Mg", 0.6514, 0.274, 0.1199], ["Mg", 0.4166, 0.428, 0.8937], ["Al", 0.3969, 0.3095, 0.3922], ["O", 0.786, 0.9644, 0.7446], ["O", 0.7755, 0.3893, 0.7715], ["O", 0.8961, 0.6915, 0.8019], ["O", 0.0233, 0.1973, 0.4506], ["O", 0.7368, 0.7646, 0.6094], ["O", 0.5447, 0.7714, 0.0445], ["Mg", 0.6321, 0.629, 0.9756], ["Al", 0.964, 0.9574, 0.2228], ["Mg", 0.3418, 0.9406, 0.0962], ["O", 0.1497, 0.94, 0.9861], ["O", 0.4376, 0.2263, 0.9134], ["O", 0.9224, 0.1293, 0.8773], ["O", 0.6889, 0.2876, 0.9608], ["Mg", 0.7209, 0.9081, 0.361], ["O", 0.7647, 0.2176, 0.4033], ["Mg", 0.3028, 0.4723, 0.604], ["O", 0.7514, 0.8427, 0.2068], ["Mg", 0.7492, 0.7972, 0.7831], ["Al", 0.3167, 0.7383, 0.5388], ["Mg", 0.8948, 0.0972, 0.4892], ["O", 0.2384, 0.5601, 0.9883], ["Mg", 0.2072, 0.419, 0.2991], ["Mg", 0.8205, 0.1002, 0.0053], ["O", 0.1634, 0.3529, 0.6128], ["O", 0.9056, 0.9709, 0.0823], ["Al", 0.5613, 0.8961, 0.9528], ["O", 0.8553, 0.15, 0.657], ["O", 0.1899, 0.5972, 0.2834], ["O", 0.251, 0.2536, 0.3837], ["O", 0.0935, 0.5426, 0.7712], ["O", 0.9587, 0.615, 0.3151], ["O", 0.0001, 0.6613, 0.0405], ["O", 0.874, 0.0219, 0.3281], ["O", 0.3706, 0.6867, 0.8539], ["Mg", 0.1472, 0.1177, 0.3698], ["O", 0.19, 0.0563, 0.536], ["Al", 0.917, 0.4761, 0.3554], ["Al", 0.5027, 0.0979, 0.2583], ["Al", 0.7953, 0.3958, 0.9246], ["Al", 0.7311, 0.4882, 0.2428], ["O", 0.3332, 0.7704, 0.3856], ["O", 0.7728, 0.7653, 0.9667], ["O", 0.6015, 0.6082, 0.799], ["O", 0.9271, 0.3535, 0.976], ["O", 0.4532, 0.7295, 0.6182], ["Al", 0.1355, 0.0697, 0.0812], ["Al", 0.2314, 0.6109, 0.842], ["O", 0.1121, 0.4114, 0.1514], ["Al", 0.6445, 0.478, 0.7304], ["O", 0.653, 0.4929, 0.5857], ["O", 0.8023, 0.1956, 0.1496], ["Al", 0.7043, 0.0824, 0.6711], ["O", 0.2199, 0.8493, 0.5818], ["O", 0.8677, 0.4161, 0.2225], ["O", 0.0512, 0.1869, 0.0515], ["Al", 0.8794, 0.3035, 0.6961], ["Mg", 0.5933, 0.7381, 0.2113], ["O", 0.6802, 0.0102, 0.5283], ["O", 0.4982, 0.5224, 0.0166], ["Al", 0.1437, 0.3961, 0.7661], ["O", 0.1645, 0.3325, 0.9094], ["O", 0.4159, 0.9726, 0.2592], ["Mg", 0.3906, 0.6702, 0.0288], ["O", 0.6848, 0.9822, 0.0022], ["O", 0.5414, 0.3689, 0.7772], ["O", 0.3758, 0.1373, 0.6588], ["Mg", 0.9616, 0.3095, 0.1328], ["O", 0.283, 0.1103, 0.0927], ["Al", 0.6334, 0.1411, 0.4525], ["Mg", 0.0528, 0.5741, 0.1731], ["O", 0.1013, 0.0305, 0.2258], ["Mg", 0.5822, 0.8511, 0.5668], ["O", 0.5976, 0.1226, 0.7753], ["Al", 0.4599, 0.4716, 0.1633], ["O", 0.2958, 0.4698, 0.7739], ["O", 0.6447, 0.2244, 0.5827], ["Al", 0.4362, 0.8852, 0.3805], ["Al", 0.3192, 0.9929, 0.6138], ["O", 0.9529, 0.9369, 0.5386], ["O", 0.0561, 0.9668, 0.741], ["O", 0.6459, 0.058, 0.3026], ["Mg", 0.7317, 0.3639, 0.5046], ["O", 0.9945, 0.7032, 0.5828], ["Al", 0.5808, 0.2458, 0.8614]]}, "run_times": ["r²SCAN and HSE06 on the channel's crystal in our DFT code (8 atoms): 8 s on 16 vCPUs (Intel Xeon).", "melt, quench and vibrations of the glass with PET-MAD, 6 runs (131 atoms): 1,795 to 3,274 s each on 4 vCPUs (AMD EPYC, Intel Xeon).", "r²SCAN relaxation of the glass in our DFT code, 6 runs (131 atoms): 74 to 202 s each on 16 vCPUs (AMD EPYC, Intel Xeon).", "levels of the glass in our DFT code, once with HSE06 and twice with dielectric-dependent PBE0, 6 runs (131 atoms): 227 to 406 s each on 16 vCPUs (AMD EPYC).", "melt and quench of the insulator on the channel with PET-MAD, 10 runs (295 atoms): 1,283 to 3,358 s each on 16 vCPUs (AMD EPYC).", "r²SCAN relaxation of the stack in our DFT code, 10 runs (391 atoms): 166 to 356 s each on 16 vCPUs (Intel Xeon)."]}